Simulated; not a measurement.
{"material": "amorphous Ga₂O₃", "defect": "Zn in place of Ga", "method": "These results are calculated by density functional theory, in the hybrid HSE06 unless a key names another functional. The film is modelled by 6 periodic cells, with no surface, which were chosen from 8 for a low energy and a wide gap. First the learned potential PET-MAD-S 1.6 quenched them from the melt at about 50 K/ps, with springs to keep hot anions from pairing. r²SCAN then aged each by keeping whichever of over 100 local disturbances lowered it, and r²SCAN+rVV10 relaxed it to zero stress. Plain r²SCAN then relaxed its atoms once more. Each site is a random Ga atom of a cell. The film only relaxes about the defect, and isn't melted or annealed with it, so an impurity that was there during growth may be bonded otherwise. Our plane-wave PAW DFT code relaxed each charge at fixed volume and spin, first in r²SCAN (500 eV) from distorted starts and from the neighbouring charges' structures, and then in HSE06 (450 eV) from the best of those, at the k-point (¼, ¼, ¼), with Γ too for the band edges. Spin–orbit coupling and zero-point motion are left out. Charged cells have Kumagai and Oba's correction, and vertical levels that of Gake et al., both in our own code, with the film's dielectric constants from perturbation theory in r²SCAN, at Γ in one to three of its cells.", "known_error": "In our tests, mostly on vacancies, H and main-group guests in oxides and nitrides, a site's thermodynamic level in HSE06 moved by 0.05 eV in VASP at the same structures (root mean square), by 0.2 in a cell four times as large, and by 0.2 with 60% more starts, which moved a mean of six sites by 0.1. Most hardly moved, and a few by 1 eV or more. Those starts moved HSE06's vertical levels by 0.4 eV, and formation energies in both HSE06 and r²SCAN by 0.2, apart from two sites in Si₃N₄. Where we compared them, HSE06's gaps of such cells lay from about 1.5 eV under measured ones (SiO₂ and AlN) to about 1 over (Nb₂O₅), so whether a level near an edge is in a real film's gap isn't settled.", "check_against_measurements": "In HSE06, eleven vertical levels in amorphous oxides were 0.9 eV from measured absorption, photoemission and detrapping energies (root mean square), which misses our bar of 0.6, though an absorption also has the attraction that these leave out. The error in a change was 1.2 eV, against 2.1 for predicting none. HSE06's thermodynamic levels in two silicate glasses failed against redox potentials in melts: under 80% of pairs were in order, and changes were worse than predicting none. A melt compensates each charge and these cells don't, and the errors follow the defect's charge, by about 1 eV for each unit.", "definitions": "A level is the Fermi level at which two relaxed charges are equal in energy, whatever barrier lies between them. A vertical level keeps the atoms of its first charge, and has no attraction between electron and hole. Each method's edges are its own highest filled and lowest empty levels of the same cell with nothing added. They can be tail states, and they and the film's own traps can lie on the miscoordinated atoms that a fast quench leaves. U is the level at which a charge gains an electron less that at which it loses one. It is given only at sites where every carrier is on or beside the defect, and the spin on the Zn changes in both steps with no bond between anions made or broken, so its mean needn't be the difference of the mean levels. A carrier counts as spread if under about half of it lies in a sphere of 15 atoms' volume. So small a cell can't hold a shallow, hydrogen-like state. A state with no unpaired electron is spin-restricted. Each method has its own state of each charge, which is the lowest that it found, except that one with a spread carrier has to be 0.7 eV lower to count, and one with a carrier trapped elsewhere 0.5 eV. Charges that weren't tried can be lower, as the film itself can trap further carriers. A bond is any contact within 0.45 Å of the covalent radii's sum that no third atom bridges at over 80°. Formation energies have the Fermi level at the method's own valence edge, and exchange atoms with hcp Zn and α-Ga. They leave out what the glass itself gained, where undoing the defect shows a gain. If the Zn held all the change, its formal valence would be the charge plus 3.", "charges_tried": ["0", "−1"], "sites": 6, "levels": [{"charges": "0/−1", "above_valence_edge_in_hse06_ev": {"mean": 1.08, "standard_deviation": 0.17, "sites": 6}, "below_conduction_edge_in_hse06_ev": {"mean": 2.67, "standard_deviation": 0.16, "sites": 6}, "above_valence_edge_by_site_in_hse06_ev": [1.14, 0.94, 1.06, 1.12, 1.34, 0.86], "above_valence_edge_where_all_carriers_are_on_or_beside_the_defect_in_hse06_ev": {"mean": 1.0, "standard_deviation": 0.12, "sites": 4}, "above_valence_edge_in_r2scan_ev": {"mean": 0.47, "standard_deviation": 0.17, "sites": 6}, "notes_on_hse06": ["At 4 of the 6 sites the spin changes on the atoms beside the Zn, and hardly on the Zn itself.", "At 2 of the 6 sites a carrier lies mainly on the film's atoms beyond the defect's first neighbours at charge 0, in a trap that the film has anyway or that the defect made."]}], "vertical_levels": [{"from_charge": "0", "to_charge": "−1", "above_valence_edge_in_hse06_ev": {"mean": 2.93, "standard_deviation": 0.05, "sites": 4}, "below_conduction_edge_in_hse06_ev": {"mean": 0.84, "standard_deviation": 0.1, "sites": 4}, "above_valence_edge_by_site_in_hse06_ev": [2.95, 2.97, 2.85, null, null, 2.93], "notes_on_hse06": ["At 2 of the 6 sites there is no value, as a carrier lay away from the defect, the orbital nearest the gap wasn't the defect's, the changed state wasn't found on it, or a calculation failed. The mean leaves such sites out."]}, {"from_charge": "−1", "to_charge": "0", "above_valence_edge_in_hse06_ev": {"mean": 0.07, "standard_deviation": 0.17, "sites": 3}, "below_conduction_edge_in_hse06_ev": {"mean": 3.72, "standard_deviation": 0.17, "sites": 3}, "above_valence_edge_by_site_in_hse06_ev": [0.02, -0.06, 0.26, null, null, null], "notes_on_hse06": ["At 1 of the 6 sites it lies within the valence band.", "At 3 of the 6 sites there is no value, as a carrier lay away from the defect, the orbital nearest the gap wasn't the defect's, the changed state wasn't found on it, or a calculation failed. The mean leaves such sites out."]}], "states_in_hse06": [{"charge": "0", "sites_by_where_its_carriers_lie": {"on or beside the defect": 4, "some trapped elsewhere in the film": 2}, "sites_where_it_is_the_lowest_of_the_charges_tried_somewhere_in_the_gap": 6, "sites_by_unpaired_electrons": {"1": 6}, "sites_by_element_with_most_spin": {"O": 6}, "the_guests_spin_and_bonds_are_of": "the 4 of these sites with no carrier elsewhere", "spin_on_the_added_Zn_where_the_state_has_unpaired_electrons": {"mean": 0.0, "standard_deviation": 0.0, "sites": 4}, "bonds_of_the_added_Zn": {"O": {"mean_number": 4.8, "mean_length_angstrom": 2.04}}, "formation_energy_in_r2scan_ev": {"mean": 2.77, "standard_deviation": 0.23, "sites": 6}}, {"charge": "−1", "sites_where_it_is_the_lowest_of_the_charges_tried_somewhere_in_the_gap": 6, "sites_by_unpaired_electrons": {"0": 6}, "bonds_of_the_added_Zn": {"O": {"mean_number": 4.5, "mean_length_angstrom": 2.02}}, "formation_energy_in_r2scan_ev": {"mean": 3.24, "standard_deviation": 0.21, "sites": 6}}], "film": {"cells": 6, "atoms_in_a_cell": {"Ga": 42, "O": 63}, "atoms_of_all_its_cells_by_number_of_bonds_in_r2scan": {"Ga": {"4": 111, "5": 120, "6": 21}, "O": {"2": 10, "3": 322, "4": 46}}, "density_in_r2scan_rvv10_g_per_cm3": 5.35, "static_dielectric_constant_in_r2scan": 11.3, "electronic_dielectric_constant_in_r2scan": 3.55, "gap_in_hse06_ev": 3.75, "gap_in_r2scan_ev": 2.55, "cells_found_to_trap_one_hole_stably_with_nothing_added_in_hse06": "6 of 6", "level_of_that_hole_above_valence_edge_in_hse06_ev": {"mean": 0.84, "standard_deviation": 0.19, "sites": 6}, "cells_found_to_trap_one_electron_stably_with_nothing_added_in_hse06": "0 of 6"}, "run_times": ["a batch of r²SCAN relaxations in our DFT code, 47 runs (105 atoms): 14 to 678 s each on 16 vCPUs (AMD EPYC, Intel Xeon).", "a batch of r²SCAN single points in our DFT code, 6 runs (105 atoms): 9 to 13 s each on 16 vCPUs (AMD EPYC).", "a batch of HSE06 relaxations in our DFT code, 27 runs (105 atoms): 54 to 2,171 s each on 16 vCPUs (AMD EPYC).", "a batch of HSE06 single points in our DFT code, 10 runs (105 atoms): 29 to 384 s each on 16 vCPUs (AMD EPYC)."]}